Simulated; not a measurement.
{"property": "adsorption energy beyond DFT", "adsorbate": "HF", "adsorbate_name": "hydrogen fluoride", "adsorbate_formula": "HF", "surface": "α-quartz SiO₂(0001) with 9.7 geminal silanols per nm²", "series": ["Adsorption of the hydrides of C, N, O and F on α-quartz SiO₂(0001) with 9.7 geminal silanols per nm², changing the element", "Adsorption of the hydrogen halides on α-quartz SiO₂(0001) with 9.7 geminal silanols per nm², changing the halogen", "Adsorption of fluorinating gases on α-quartz SiO₂(0001) with 9.7 geminal silanols per nm², changing the gas", "Adsorption of HF on hydroxylated SiO₂, changing its form and face", "Adsorption of HF on α-quartz SiO₂(0001), changing how the surface is ended"], "definition": "The energy of the slab with one adsorbate, less those of the relaxed clean slab and the free adsorbate, so that a negative one means binding. It has no zero-point, thermal or spin–orbit term.", "slab": "The slab was cut from the bulk crystal, with five planes of Si. Its lowest layers are held at the bulk's places, and their cut bonds are capped with OH. Its top was annealed with the learned potential PET-MAD-S 1.6, and r²SCAN+rVV10 then chose among several forms. Its cell has 35 Si, 84 O and 28 H, and one adsorbate on one side, which is 0.70 per nm².", "structures": "A value beyond DFT is from single points on r²SCAN+rVV10's lattice and structures, and not at its own minimum. The structure with the adsorbate is the lowest found in which it stays whole, from poses that learned potentials proposed. No atom of it is within bonding distance of the surface. It donates 1 hydrogen bond and accepts 1 hydrogen bond.", "methods": {"RPA": "Exact exchange and the RPA's correlation on PBEsol's orbitals, with PAW, cutoffs of 570 eV for the orbitals and 200 eV for the response, and the DFT code's own corrections for that cutoff and for the mesh. It takes the whole slab, without spin, in a cell 22 Å high, with the Γ point, and the free adsorbate in a box. rSE adds renormalised single excitations.", "CCSD(T)-corrected": "The slab's value in RPA+rSE, plus CCSD(T)'s less RPA+rSE's on the slab's atoms that lie round the adsorbate, which are cut alike from the clean slab. With H on their 12 cut bonds they make a cluster of 2 separate pieces, H10O6Si4 and H8O6Si3. CCSD(T) is MP2, extrapolated from triple- and quadruple-zeta sets with half of the counterpoise correction, plus its difference from MP2 in the smaller set, with frozen cores, frozen natural orbitals and a tolerance of 1 meV. The sets are correlation-consistent, with diffuse functions on F and O. The cluster's RPA is extrapolated like its MP2, and its functionals take the larger set.", "the functionals": "Plane-wave PAW DFT, with a dipole correction and Gaussian smearing of 0.01 eV, extrapolated to none. r²SCAN+rVV10 relaxed the slabs at a cutoff of 570 eV with the Γ point. rev-vdW-DF2, RPBE-D3, HSE06-D3 and ωB97M-V are self-consistent single points on those structures, at 510 eV (570 for ωB97M-V). D3 is the dftd3 library's, with zero damping for RPBE and Becke–Johnson damping for HSE06. The free adsorbate is in a box, at Γ. The DFT code's cutoffs are the middle of a smooth edge, and its single points have its search for lower electronic states. The slab's runs have no spin, and that with the adsorbate was tested for a magnetic state."}, "known_errors": {"beyond DFT": "This sort of face and adsorbate is unchecked against measurements. Against 14 measured energies of small molecules on hydroxylated silica, CCSD(T)-corrected erred by 0.43 eV (79%) on average, nearly all by binding too strongly, which missed our marks; r²SCAN+rVV10 erred by 0.51 eV (95%) in the same cases. All but one set a powder against the best site of one patch of glass, which is a hollow or a strained Si. In tests of convergence alone, a finer mesh or a higher response cutoff moved the RPA by 0.01 eV (1%) on average. A larger cluster moved the corrected value by 0.01 eV (1%). It also keeps the difference between RPA+rSE in plane waves and in Gaussians, which was 0.02 eV (2%) on average and 0.09 eV at most.", "the functionals": "Against 14 measured energies of small molecules on hydroxylated silica, r²SCAN+rVV10 failed our check. It missed them by 0.51 eV on average (95% of their mean), mostly binding too strongly, and changes between like cases by 0.30 eV (326%). The other methods' errors in the energies were 83% in rev-vdW-DF2, 78% in RPBE-D3, 101% in HSE06-D3 and 93% in ωB97M-V. All but one of those cases set a powder against the best site of a small patch of glass, which has deep hollows and strained Si. They leave out additions across a Si–O bond, by a rule made after the first results. On quartz, the one crystal, r²SCAN+rVV10's error was 5%. None of those adsorbates had F. In 76 adsorptions of molecules on silicon and, less often, its oxide and nitride, mostly weak ones, the mean differences from our values corrected to CCSD(T) were 8% (0.05 eV) for r²SCAN+rVV10, 10% for rev-vdW-DF2, 12% for ωB97M-V, 15% for RPBE-D3 and 17% for HSE06-D3. In 70 random cases, two searches that were at least as thorough as this one differed by over 0.05 eV in five (by up to 1.2 eV, or about 50%), and in a sixth only one of them found a minimum with the molecule whole. So a lower structure is missed in a few per cent or more. In 25 cases, 1.3 to 2 times the area moved the energy by 0.02 eV on average (1%), and 0.19 at most. In 27 cases on nine crystalline faces, a slab half as thick again moved it by 0.01 eV on average (1%) and 0.08 at most, but on rutile TiO₂(110) the thickness moved it by up to 0.3 eV (12%)."}, "adsorption_energy_eV": {"CCSD(T)-corrected": -0.46, "RPA+rSE": -0.5, "RPA": -0.38, "r²SCAN+rVV10": -0.58, "rev-vdW-DF2": -0.55, "RPBE-D3": -0.4, "HSE06-D3": -0.55, "ωB97M-V": -0.46}, "agreement": "All the methods agree on the sign.", "by_how_much_each_binds_more_than_that_CCSD(T)_value_percent": {"RPA+rSE": 9, "RPA": -17, "r²SCAN+rVV10": 26, "rev-vdW-DF2": 20, "RPBE-D3": -13, "HSE06-D3": 20, "ωB97M-V": 0}, "parts_of_RPA+rSE_eV": {"without_correlation": 0.02, "RPA_correlation": -0.4, "single_excitations": -0.12}, "the_cluster": {"adsorption_energy_on_it_alone_eV": {"r²SCAN+rVV10": -0.42, "ωB97M-V": -0.32, "Hartree–Fock": -0.05, "MP2": -0.31, "RPA": -0.23, "RPA+rSE": -0.34, "CCSD(T)": -0.3}, "the_slab's_CCSD(T)_value_with_r²SCAN+rVV10_in_place_of_RPA+rSE_eV": -0.46, "whole_counterpoise_correction_of_extrapolated_MP2_eV": 0.015, "largest_T1_diagnostic": 0.012, "structure": {"about": "In Å, with z along the outward normal. The cluster's last 12 H are its caps.", "adsorbate": ["F 0.00 0.00 0.00", "H -0.70 0.05 -0.67"], "cluster": ["O -0.72 -0.97 -5.08", "Si 0.58 -1.63 -4.39", "Si -0.37 3.06 -4.40", "Si -4.06 -0.08 -4.46", "O 1.61 -0.53 -3.82", "O 0.71 4.13 -3.86", "O -3.03 1.05 -3.97", "O 0.09 -2.48 -3.10", "O -0.84 2.19 -3.11", "Si 2.64 -0.21 -2.60", "Si 1.65 4.56 -2.61", "Si -1.16 -3.41 -2.65", "Si -2.17 1.40 -2.64", "O 1.95 0.78 -1.52", "O -2.14 -2.51 -1.69", "O -3.05 2.38 -1.68", "H 1.27 0.46 -0.89", "H -3.08 -2.77 -1.68", "H -4.00 2.17 -1.63", "O 3.34 -1.50 -1.93", "O 2.44 3.36 -1.88", "O -1.67 0.08 -1.83", "H 2.92 -2.37 -1.75", "H 2.11 2.45 -1.69", "H -2.02 -0.84 -1.88", "H -1.39 -1.11 -5.75", "H 1.24 -2.48 -5.40", "H 0.28 2.22 -5.44", "H -1.55 3.71 -5.01", "H -3.38 -0.93 -5.46", "H -5.27 0.54 -5.06", "H -4.44 -0.84 -3.24", "H 3.79 0.55 -3.15", "H 2.76 5.40 -3.10", "H 0.81 5.38 -1.71", "H -1.95 -3.75 -3.86", "H -0.49 -4.54 -1.97"]}}, "run_times": ["r²SCAN+rVV10 and ωB97M-V on capped clusters or the free adsorbate, in a quadruple-zeta basis, in the DFT code (39 atoms): 21 s on one H200.", "r²SCAN+rVV10 and ωB97M-V on capped clusters or the free adsorbate, in a quadruple-zeta basis, in the DFT code (2 atoms): 3 s on 16 vCPUs (AMD EPYC).", "MP2 on capped clusters or the adsorbate, in triple- and quadruple-zeta bases, in the DFT code (37 atoms): 109 s on one H200.", "MP2 on capped clusters or the adsorbate, in triple- and quadruple-zeta bases, in the DFT code (2 atoms): 3 s on 16 vCPUs (AMD EPYC).", "the RPA on PBEsol's orbitals, for capped clusters or the adsorbate, in triple- and quadruple-zeta bases, in the DFT code (39 atoms): 134 s on one H100.", "the RPA on PBEsol's orbitals, for capped clusters or the adsorbate, in triple- and quadruple-zeta bases, in the DFT code (2 atoms): 4 s on 16 vCPUs (AMD EPYC).", "CCSD(T) on capped clusters or the free adsorbate, in a triple-zeta basis, in the DFT code (39 atoms): 35 s on one H200.", "CCSD(T) on capped clusters or the free adsorbate, in a triple-zeta basis, in the DFT code (2 atoms): 2 s on 16 vCPUs (AMD EPYC).", "the RPA on PBEsol's orbitals, in the DFT code, 2 runs (147 to 149 atoms): 59 s each on one H200.", "the RPA on PBEsol's orbitals, in the DFT code (2 atoms): 12 s on one H100."]}